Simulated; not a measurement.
{"series": "Loss of SMe2 from M(OMe)4(SMe2) as a neutral molecule, in the gas", "what_changes": "the central atom, M", "about": "These values are gathered from the members' own records, and the series may have further members that aren't given here. A pair of members is compared in the methods that have both. The methods disagree on it if two put it in opposite orders, each by more than any stated margin, and it's otherwise too close to tell if one is within that margin. Signs are counted likewise. A percentage is null where the mean size is within the margin. Agreement between methods doesn't show that they're right.", "quantities": [{"quantity": "the reaction's enthalpy at 298 K, in kJ/mol", "methods_and_checks": ["Single points, in Gaussian bases, on PBE0-D3(BJ) structures, with shared vibrational and spin–orbit terms. CCSD(T) is in a triple-zeta basis, with MP2's correction to quadruple zeta. A member may never have been made. The check that follows covers only the members that are marked as within it. On 25 measured binding enthalpies of neutral ligands (mostly CO on transition metals, and amines and ethers on group 13), ωB97M-V is off by a mean of 13 kJ/mol (12%), and misses the marks that were set beforehand."], "members": [{"member": "Ti(OMe)4(SMe2)", "ωB97M-V": 31.9, "PBE0-D3(BJ)": 31.1, "r²SCAN-D4": 33.6, "ωB97M(2)": 34.8, "CCSD(T)": 37.6}, {"member": "Zr(OMe)4(SMe2)", "ωB97M-V": 39.6, "PBE0-D3(BJ)": 39.1, "r²SCAN-D4": 41.2, "ωB97M(2)": 39.6, "CCSD(T)": 40.3}, {"member": "Hf(OMe)4(SMe2)", "ωB97M-V": 41.8, "PBE0-D3(BJ)": 40.3, "r²SCAN-D4": 42.6, "ωB97M(2)": 43.0, "CCSD(T)": 39.8}], "agreement": {"margin": 4.0, "all methods": {"on_each_member's_sign": {"agree": 3, "disagree": 0}, "on_each_pair's_order": {"agree": 0, "disagree": 0, "too_close_to_tell": 3}}, "PBE0-D3(BJ) against ωB97M-V": {"on_each_member's_sign": {"agree": 3, "disagree": 0}, "on_each_pair's_order": {"agree": 2, "disagree": 0, "too_close_to_tell": 1}, "mean_difference": -0.933, "mean_absolute_difference_as_percent_of_the_mean_size": 2.5, "mean_absolute_difference_in_changes_between_members_as_percent_of_their_mean_size": 10.1}, "r²SCAN-D4 against ωB97M-V": {"on_each_member's_sign": {"agree": 3, "disagree": 0}, "on_each_pair's_order": {"agree": 2, "disagree": 0, "too_close_to_tell": 1}, "mean_difference": 1.37, "mean_absolute_difference_as_percent_of_the_mean_size": 3.6, "mean_absolute_difference_in_changes_between_members_as_percent_of_their_mean_size": 9.1}, "ωB97M(2) against ωB97M-V": {"on_each_member's_sign": {"agree": 3, "disagree": 0}, "on_each_pair's_order": {"agree": 2, "disagree": 0, "too_close_to_tell": 1}, "mean_difference": 1.37, "mean_absolute_difference_as_percent_of_the_mean_size": 3.6, "mean_absolute_difference_in_changes_between_members_as_percent_of_their_mean_size": 29.3}, "CCSD(T) against ωB97M-V": {"on_each_member's_sign": {"agree": 3, "disagree": 0}, "on_each_pair's_order": {"agree": 0, "disagree": 0, "too_close_to_tell": 3}, "mean_difference": 1.47, "mean_absolute_difference_as_percent_of_the_mean_size": 7.4, "mean_absolute_difference_in_changes_between_members_as_percent_of_their_mean_size": 77.8}}}, {"quantity": "the length of the bond that breaks, in Å", "methods_and_checks": ["Relaxed in PBE0-D3(BJ), in the DFT code. On 33 measured gas-phase bond lengths, PBE0-D3(BJ) is off by a mean of 0.009 Å (0.5%), and passes the marks that were set beforehand."], "members": [{"member": "Ti(OMe)4(SMe2)", "PBE0-D3(BJ)": 2.823}, {"member": "Zr(OMe)4(SMe2)", "PBE0-D3(BJ)": 2.93}, {"member": "Hf(OMe)4(SMe2)", "PBE0-D3(BJ)": 2.875}]}]}